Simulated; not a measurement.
{"formula": "Y3Rh2", "space_group": "P-3m1", "property": "relaxed structure and formation energy", "method": {"name": "r²SCAN", "program": "dft", "known_error": "On alloys and other crystals with few anions or none in our tests, it missed measured formation enthalpies by 0.05 eV per atom and volumes by 1.5% on average. Its competing phases and elements may have used any of our builds. Put on one zero, their energies agreed within 0.13 meV per atom in nine of ten, but about one magnetic run in fifty ended in another state."}, "notes": ["A learned potential took the relaxation's first steps, and DFT finished it. No distortion of lower symmetry was looked for, except any that an order of spins or orbitals brings, so the crystal may be unstable against one.", "The hull is built from a list of measured and predicted phases of these elements, in the same method. Most of those were relaxed by a learned potential and then loosely by DFT, which in a few left the potential's cell as it was.", "In our tests the cohesive energies of 22 transition metals missed by 0.4 eV per atom on average, and a compound carries its elements' errors in proportion.", "The states at the Fermi level are averaged over about 0.1 eV.", "A label such as Y1 counts that element's sites, in the structure's order.", "The formation energy is relative to hcp Y (ferromagnetic in r²SCAN, unlike the real metal; the moments lower that metal by about 40 meV per Y atom) and fcc Rh."], "caution": "Some of these results are doubtful; see the notes after them.", "values": {"formation_energy_eV_per_atom": -0.725, "energy_above_hull_meV_per_atom": 39, "cohesive_energy_eV_per_atom": 5.37, "band_gap_eV": 0.0, "states_at_fermi_level_per_eV_per_atom": 0.55, "unenhanced_sommerfeld_coefficient_mJ_per_K2_per_mol_of_atoms": 1.3, "density_g_per_cm3": 6.64, "volume_Å3_per_atom": 23.62, "magnetic_order": "none", "dimensions_of_bonding": 3, "is_polar": false, "nearest_neighbours_Å": {"Y–Rh": 2.92}, "neighbours": {"Y1": "6 Rh at 2.92 Å and 6 Y at 3.41 Å", "Y2": "5 Rh (3 at 2.92, 1 at 3.03 and 1 at 3.04 Å) and 6 Y (3 at 3.40 and 3 at 3.41 Å)", "Rh": "8 Y (6 at 2.92, 1 at 3.03 and 1 at 3.04 Å) and 3 Rh at 3.39 Å"}, "lowest_mixture_of_other_formulas": [{"formula": "Y5Rh3", "space_group": "P4/ncc", "share_of_atoms": 0.8, "formation_energy_eV_per_atom": -0.737, "structure_is_by_analogy": true}, {"formula": "YRh", "space_group": "Pm-3m", "share_of_atoms": 0.2, "formation_energy_eV_per_atom": -0.874, "structure_is_from": "the Materials Project"}], "energy_above_that_mixture_meV_per_atom": 39}, "measured": ["Measured on Rh2Y3 (I4/mcm): band gap 0 eV (a metal, no gap)."], "structure": {"cell": {"a": 4.741, "c": 6.067}, "sites": [["Y", "1a", 0, 0, 0], ["Y", "2d", "1/3", "2/3", 0.3341], ["Rh", "2d", "1/3", "2/3", 0.8348]], "relaxed_in": "r²SCAN", "before_relaxation": {"source": "a calculated one from the Alexandria database", "space_group": "P-3m1", "cell": {"a": 4.786, "c": 6.05}, "sites": [["Y", "1a", 0, 0, 0], ["Y", "2d", "1/3", "2/3", 0.3348], ["Rh", "2d", "1/3", "2/3", 0.8336]]}}, "notes_on_the_results": {"notes": ["Another structure of this formula, one built by analogy with a form of Sm₃Rh₂, in space group R-3, lies 32 meV per atom below the crystal. That structure has a formation energy of −0.757 eV per atom and 23.4 Å³ per atom, and is listed with 15 atoms in its primitive cell. On its own mesh of k-points, that structure's gap is zero in r²SCAN.", "Another structure of this formula, one from the Materials Project in space group I4/mcm, lies 29 meV per atom below the crystal.", "No lower state came from starting with parallel spins."]}, "run_times": {"relaxation_and_ground_state": ["The learned potential PET-MAD, first guess at the structure, which DFT may not use (5 atoms): 12 s on 4 vCPUs (Intel Xeon).", "r²SCAN single point, 5 runs (5 atoms): from 8 s (288 k-points, light settings) to 12 s (864 k-points) on 4 vCPUs (Intel Xeon), summing to 51 s.", "r²SCAN relaxation (5 atoms, 384 k-points, 6 steps): 16 s on 4 vCPUs (Intel Xeon).", "r²SCAN relaxation (5 atoms, 864 k-points, 5 steps): 9 s on 16 vCPUs (Intel Xeon).", "r²SCAN single point with band energies (5 atoms, 525 k-points, bands at 227 k-points): 23 s on 4 vCPUs (Intel Xeon).", "Together these used 9.2 vCPU-minutes."]}}